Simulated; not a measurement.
{"formula": "C13SbN2H11Br2", "space_group": "Cm", "property": "orbital make-up of the electronic states", "method": {"name": "r²SCAN+rVV10, with Löwdin's projections of the states", "program": "our DFT code", "known_error": "In our tests on 61 crystals, our DFT code and VASP agreed within 0.05 eV on a centre and 1 point on a share nine times in ten, but another choice of orbitals often changes a share by 10 to 60% of itself, and typically moves a centre by 0.1 eV, or by 0.3 for an early metal's d and 0.7 for a metal's p."}, "notes": ["Our DFT code projects the states on free atoms' orbitals, made orthogonal by Löwdin's method, and our own script averages over energy, so counts and shares are approximate.", "A shell's centre is the mean energy of the middle 80% of its filled states, over all its element's atoms, and its marks are the means around their 10% and 90% points. Its count includes its share of the bonds, so a formally empty shell has one too.", "Energies are from the valence-band top, and states are counted down to −12 eV, or −17 for Sb 5s. A shell may have gaps between its marks, so its centre is a mean and needn't be a level. Weight in a distant band can pull a mark far out, and the centre too.", "The shares of the highest filled and the lowest empty state are means over any states that are degenerate with them. Those within 0.3 eV can differ, since a flatter band nearby can outweigh that state.", "The rest of the states lies in shells that aren't named, such as most elements' outer s, or in no orbital, as between the atoms.", "These states are calculated without spin–orbit coupling, which would split Br 4p and Sb 5p.", "The remaining notes are on the crystal's structure and ground state.", "In a crystal of molecules, the gap in r²SCAN+rVV10 was typically 35 to 45% narrower than by G₀W₀ in our tests."], "caution": "Some of these results are doubtful; see the notes after them.", "values": {"filled_shells": {"N 2p": {"electrons_per_atom": 3.4, "centre_eV": -5.33, "lower_mark_eV": -10.0, "upper_mark_eV": -2.1}, "H 1s": {"electrons_per_atom": 0.6, "centre_eV": -5.75, "lower_mark_eV": -9.4, "upper_mark_eV": -3.5}, "C 2p": {"electrons_per_atom": 2.7, "centre_eV": -5.24, "lower_mark_eV": -9.4, "upper_mark_eV": -1.8}, "Sb 5s": {"electrons_per_atom": 1.8, "centre_eV": -6.97, "lower_mark_eV": -11.7, "upper_mark_eV": -0.1}, "Sb 5p": {"electrons_per_atom": 2.0, "centre_eV": -2.66, "lower_mark_eV": -5.6, "upper_mark_eV": -0.3}, "Br 4p": {"electrons_per_atom": 5.6, "centre_eV": -1.13, "lower_mark_eV": -2.5, "upper_mark_eV": -0.5}}, "shares_within_0.3_eV_of_the_valence_band_top_percent": {"Br 4p": 51, "Sb 5s": 15, "Sb 5p": 15, "C 2p": 9, "N 2p": 6, "H 1s": 1, "the rest": 3}, "shares_within_0.3_eV_of_the_conduction_band_bottom_percent": {"C 2p": 72, "N 2p": 23, "Br 4p": 1, "the rest": 4}, "shares_of_the_highest_filled_state_percent": {"Br 4p": 48, "Sb 5p": 16, "Sb 5s": 15, "C 2p": 11, "N 2p": 6, "H 1s": 1, "the rest": 3}, "shares_of_the_lowest_empty_state_percent": {"C 2p": 65, "N 2p": 28, "Sb 5s": 1, "Sb 5p": 1, "Br 4p": 1, "H 1s": 1, "the rest": 5}}, "structure": {"cell": {"a": 7.69, "b": 16.562, "c": 5.508, "beta": 98.53}, "sites": [["N", "4b", 0, 0.0825, 0], ["H", "2a", 0.4899, 0, 0.9885], ["H", "4b", 0.0667, 0.1909, 0.858], ["H", "4b", 0.1468, 0.4253, 0.5983], ["H", "4b", 0.2328, 0.2961, 0.4175], ["H", "4b", 0.3589, 0.054, 0.176], ["H", "4b", 0.3944, 0.2266, 0.1164], ["C", "2a", 0.3673, 0, 0.0655], ["C", "4b", 0.2205, 0.459, 0.4788], ["C", "4b", 0.3063, 0.3303, 0.2989], ["C", "4b", 0.3105, 0.4149, 0.3133], ["C", "4b", 0.3961, 0.2917, 0.1344], ["C", "4b", 0.4088, 0.4569, 0.1558], ["C", "4b", 0.4925, 0.3374, 0.9878], ["Sb", "2a", 0.1609, 0, 0.7597], ["Br", "4b", 0.3246, 0.1426, 0.6194]], "relaxed_in": "r²SCAN+rVV10", "starting_structure": "a measured one from the Crystallography Open Database"}, "ground_state": {"method": "r²SCAN+rVV10", "program": "our DFT code", "energy_above_hull_meV_per_atom": 202, "magnetic_order": "none"}, "notes_on_the_results": {"notes": ["What a shell has below the lowest energy that is counted, as in the 2s bands of N, O and F, is left out, so its count can be short. That limit may run through a band here, so the marks and centres of N 2p may depend on it."]}, "run_times": {"this_property": ["Our DFT code, r²SCAN+rVV10 single point with density of states (29 atoms, 80 k-points, 640-point k-mesh for the density of states): 69 s on 16 vCPUs (AMD EPYC)."]}}